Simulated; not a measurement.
{"formula": "ZnHfN2", "space_group": "R-3m", "property": "effective masses", "method": {"name": "r²SCAN without spin–orbit coupling or phonons, as the bare bands' conductivity masses, averaged over each edge's carriers at 300 K", "program": "The DFT code and BoltzTraP2 26.3.1", "known_error": "In our tests against HSE06 with spin–orbit coupling, r²SCAN's mean masses were 8% off for the electrons of 12 semiconductors and 13% off for the holes of nine, which were mostly too light."}, "notes": ["A carrier's mass is the harmonic mean over directions.", "The distance to the next band is the least at one k-point, among the states within 0.1 eV of the edge.", "Coordinates of k are in the reciprocal axes of the conventional cell.", "The remaining notes are on the crystal's structure and ground state.", "The gap in r²SCAN is typically 20 to 30% too narrow, by our tests."], "values": {"electron_mass_mₑ": 0.6, "electron_masses_by_direction_mₑ": {"in the ab plane": 0.61, "along c": 0.58}, "electron_density_of_states_mass_mₑ": 3.1, "effective_density_of_conduction_states_at_300_K_per_cm3": 1.4e+20, "conduction_bottom_at": "zone-boundary point k = (0.5, 0, 0.5)", "distance_to_the_next_conduction_band_eV": 1.99, "hole_mass_mₑ": 0.62, "hole_masses_by_direction_mₑ": {"in the ab plane": 0.53, "along c": 0.93}, "hole_density_of_states_mass_mₑ": 1.0, "effective_density_of_valence_states_at_300_K_per_cm3": 2.5e+19, "valence_top_at": "zone-boundary point k = (0, 0, 1.5)", "distance_to_the_next_valence_band_eV": 0.0}, "structure": {"cell": {"a": 3.326, "c": 17.271}, "sites": [["Zn", "3a", 0, 0, 0], ["Hf", "3b", 0, 0, 0.5], ["N", "6c", 0, 0, 0.1044]], "relaxed_in": "r²SCAN", "starting_structure": "a calculated one from the Alexandria database"}, "ground_state": {"method": "r²SCAN", "program": "dft", "energy_above_hull_meV_per_atom": 99, "magnetic_order": "none"}, "notes_on_the_results": {"notes": ["Two bands meet at the valence top, to within 5 meV.", "The remaining notes are on the crystal's structure and ground state.", "The crystal lies 99 meV per atom above another structure of this formula, one from the Materials Project in space group P3m1."]}, "run_times": {"this_property": ["r²SCAN single point with band energies, 5 runs (4 atoms, 196 k-points): from 7 s (bands at 132 k-points) to 11 s (bands at 258 k-points) on 4 vCPUs (AMD EPYC), summing to 45 s.", "BoltzTraP2, band interpolation and Boltzmann transport (4 atoms, 3 bands, 628 irreducible k-points): 15 s on 4 vCPUs (AMD EPYC).", "Together these used 4.0 vCPU-minutes."]}}